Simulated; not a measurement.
{"formula": "Sr2Cu3O4Br2", "space_group": "I4/mmm", "property": "Bader charges", "method": {"name": "r²SCAN+U (U = 3 eV on Cu), with Bader's analysis of the density", "program": "our DFT code", "known_error": "In our tests on over 100 crystals, our DFT code's and VASP's mean charges of an element differed by 0.01 e in the median, and by about 0.3 e at most, in perchlorates, where our DFT code's match a calculation with all the electrons."}, "notes": ["A Bader charge is not an oxidation state: in a salt it's usually smaller, and in an alloy it also counts how the atoms share the space.", "Our own script averages the atoms' charges, and gives any maximum of the density on a bond between two like atoms of a non-metal or metalloid to those atoms.", "The remaining notes are on the crystal's structure and ground state.", "In our tests on ten oxides and oxychlorides of divalent Cu, the gap in r²SCAN with a U missed measured ones by 0.4 eV on average, and was from 1.0 too narrow to 0.4 too wide.", "r²SCAN+U can choose the wrong magnetic order, or give one to a crystal that really has none."], "caution": "The crystal's structure or ground state is in some doubt; see the notes after the results.", "structure": {"cell": {"a": 5.487, "c": 13.404}, "sites": [["Sr", "4e", 0, 0, 0.3705], ["Cu", "2a", 0, 0, 0], ["Cu", "4c", 0, 0.5, 0], ["O", "8h", 0.2512, 0.2512, 0], ["Br", "4d", 0, 0.5, 0.25]], "relaxed_in": "r²SCAN+U (U = 3 eV on Cu)", "starting_structure": "a measured one from the Crystallography Open Database"}, "values": {"mean_charges_e": {"Sr": 1.61, "Cu": 1.12, "O": -1.25, "Br": -0.8}, "mean_basin_volumes_Å3": {"Sr": 17.7, "Cu": 12.0, "O": 13.4, "Br": 38.3}}, "ground_state": {"method": "r²SCAN+U", "program": "our DFT code", "energy_above_hull_meV_per_atom": 4, "magnetic_order": "ferrimagnetic", "kind_of_order_is_decided_in_this_method": false}, "notes_on_the_results": {"notes": ["The remaining notes are on the crystal's structure and ground state.", "The magnetic order is undecided, since the lowest states are too close to rank with confidence."]}, "run_times": {"this_property": ["Our DFT code, r²SCAN+U single point with Bader charges (11 atoms, 200 k-points, spin-polarised): 58 s on 4 vCPUs (AMD EPYC)."]}}